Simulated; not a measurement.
{"formula": "SrIn2Al2", "space_group": "I4/mmm", "property": "electric field gradients and quadrupole couplings", "method": {"name": "r²SCAN", "program": "dft", "known_error": "In our tests on 74 crystals, 83 quadrupole couplings of various elements lay typically 10% from the measured ones, and within 25% four times in five, though small ones can be far off."}, "notes": ["The gradients are for atoms at rest. Vzz is the tensor's principal value of largest size. A coupling is the size of eQVzz/h, for the isotope's tabulated quadrupole moment Q (Stone, IAEA, INDC(NDS)-0833, 2021).", "Spin–orbit coupling is left out, which can move the gradients at and beside In. In our tests it moved some heavy elements' by next to nothing, and Bi's in Bi₂Se₃ by over half."], "caution": "Some of these results are doubtful; see the notes after them.", "values": {"sites": {"Sr": {"Vzz_1e21_V_per_m2": 1.72, "asymmetry": 0.0, "isotope": "87Sr", "quadrupole_coupling_size_MHz": 12.7, "highest_NQR_line_MHz": 2.11}, "In": {"Vzz_1e21_V_per_m2": -10.1, "asymmetry": 0.0, "isotope": "115In", "quadrupole_coupling_size_MHz": 189, "highest_NQR_line_MHz": 31.5}, "Al": {"Vzz_1e21_V_per_m2": -1.38, "asymmetry": 0.0, "Vzz_axis": "along c (towards a neighbouring Al)", "isotope": "27Al", "quadrupole_coupling_size_MHz": 4.88, "highest_NQR_line_MHz": 1.46}}}, "structure": {"cell": {"a": 4.73, "c": 11.386}, "sites": [["Sr", "2a", 0, 0, 0], ["In", "4d", 0, 0.5, 0.25], ["Al", "4e", 0, 0, 0.3874]], "relaxed_in": "r²SCAN", "starting_structure": "a calculated one from the Alexandria database"}, "ground_state": {"method": "r²SCAN", "program": "dft", "energy_above_hull_meV_per_atom": 51, "magnetic_order": "none"}, "notes_on_the_results": {"notes": ["By Löwdin's projections, Al's p orbital along the axis of Vzz holds 0.77 electrons, and the two across it 0.74 each on average. These counts move charge from anions to cations, so they compare only between sites with like neighbours, and to about 0.03 electron. In our tests an imbalance of under 0.2 electron followed the gradient poorly.", "At Sr and In, a coarser mesh of k-points may change the gradient by up to a quarter, or by 0.04 × 10²¹ V/m² where it is small."]}, "run_times": {"this_property": ["r²SCAN single point with electric field gradients, 2 runs (5 atoms): 11 s (1,600 k-points) and 16 s (3,200 k-points) on 4 vCPUs (AMD EPYC).", "r²SCAN single point (5 atoms, 864 k-points): 9 s on 4 vCPUs (AMD EPYC).", "Together these used 2.4 vCPU-minutes."]}}